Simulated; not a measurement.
{"formula": "C4H6AgN3", "space_group": "I-42d", "property": "point defect", "of": {"defect": "S on N's site", "site": ["N", "16e", 0.1183, 0.7194, 0.2301]}, "method": {"name": "r²SCAN+rVV10 supercell at one k-point, searched from several starting structures in PBEsol, corrected for its size, and set against HSE06's band edges", "program": "VASP 6.6.1, with our DFT code for the band edges and the permittivity, and pydefect 0.10.1 for the correction"}, "notes": ["Charges from +1 to −3 were calculated, in a supercell of 112 atoms whose images lie 9.8 Å apart. There, at one mean-value k-point, away from Γ, VASP relaxed 16 defect structures with PBEsol, and then, with r²SCAN+rVV10, the best at each charge that the defect held. A relaxation stops, often at its first step in the second functional, once it is predicted to gain under 4 meV more in the first or 8 meV in the second, and that gain is counted. One that runs out of steps may have up to 50 meV left. The size correction (after Kumagai and Oba) uses a static permittivity of 3.3 to 4.2 by axis. Of two sites it is on the one that is lowest at a charge of +1, by 0.40 eV in PBEsol. Its other charges were started only there, and on another site its levels may differ.", "Only the nearest neighbours are listed, so longer bonds may be left out.", "The remaining notes are on the crystal's structure and ground state.", "The gap in r²SCAN+rVV10 is typically 20 to 30% too narrow, by our tests."], "caution": "Some of these results are doubtful; see the notes after them.", "structure": {"cell": {"a": 14.864, "c": 4.901}, "sites": [["Ag", "8d", 0.1836, 0.25, 0.125], ["C", "16e", 0.0027, 0.639, 0.5018], ["C", "16e", 0.0325, 0.7025, 0.2869], ["N", "8d", 0.0233, 0.25, 0.125], ["N", "16e", 0.1183, 0.7194, 0.2301], ["H", "16e", 0.0483, 0.17, 0.6186], ["H", "16e", 0.0278, 0.0789, 0.8372], ["H", "16e", 0.0597, 0.619, 0.6281]], "relaxed_in": "r²SCAN+rVV10", "starting_structure": "a measured one from the Crystallography Open Database"}, "values": {"stable_charges": null, "transition_levels": null, "formation_energy_with_fermi_level_at_valence_band_top_eV": null, "formation_energy_with_fermi_level_in_mid_gap_eV": null}, "ground_state": {"method": "r²SCAN+rVV10", "program": "our DFT code", "energy_above_hull_meV_per_atom": 179, "magnetic_order": "none"}, "notes_on_the_results": {"notes": ["The band edges are HSE06's, by our DFT code, 4.3 eV apart. Aligned by the mean electrostatic potential, HSE06's valence-band top lies 0.71 eV below r²SCAN+rVV10's, and its conduction-band bottom 0.47 eV above r²SCAN+rVV10's, whose gap is 3.10 eV with the supercell's settings. Unless it is said below, a deep level stays put while those edges move, so its depth changes by that edge's shift.", "The defect's levels aren't settled, since at a charge of −1 and −3 the whole cell rearranged. Started from the same rearrangement, the perfect supercell gains nothing that matters in PBEsol, so the rearrangement is the defect's own, and reaches too far for this cell.", "The study goes on without counting those runs of the defect, so none of the numbers below is settled. That leaves no calculated state at a charge of −3, though one there may be stable. It may lie far lower, so any formation energy below may be far too high, and any charge beyond those that were calculated is a guess. As the Fermi level rises through the gap, the defect's charge goes from +1 to 0, then −1, then −2. (+1/0) lies 2.07 eV above the valence-band top and 2.20 eV below the conduction-band bottom. (0/−1) lies 3.46 eV above the valence-band top and 0.81 eV below the conduction-band bottom. (−1/−2) lies 3.96 eV above the valence-band top and 0.32 eV below the conduction-band bottom. A missing state could only deepen the donor level.", "At a charge of +1, it has 1 N at 1.65 Å and 1 C at 1.71 Å, where N had 1 C at 1.33 Å and 1 N at 1.37 Å, and lies 0.6 Å off the site. At a charge of 0, with one unpaired electron and 47% of the atoms' spin on one C, it has 1 N at 1.68 Å and 1 C at 1.74 Å, where N had 1 C at 1.33 Å and 1 N at 1.37 Å, and lies 0.8 Å off the site. At a charge of −1, it has 1 N at 1.71 Å and 1 C at 1.72 Å, where N had 1 C at 1.33 Å and 1 N at 1.37 Å, and lies 0.6 Å off the site, and one Ag atom has moved 0.9 Å off its site. At a charge of −2, with one unpaired electron and 47% of the atoms' spin on one C, it has 1 N at 1.70 Å and 1 C at 1.75 Å, where N had 1 C at 1.33 Å and 1 N at 1.37 Å, and lies 0.4 Å off the site, and 2 Ag atoms have moved 1.1 to 1.2 Å off their sites.", "Formation energy, not settled: 2.22 eV with the Fermi level in mid-gap (0.14 eV at the valence-band top and 1.09 eV at the conduction-band bottom), with chemical potentials, counted from the elements at 0 K, of −0.34 eV for S and −0.13 eV for N, in equilibrium with elemental C, solid NH₃ from the Materials Project, solid C₃H₆N₆ and solid (NH₄)₂S from OQMD. By these energies the crystal can't form from H₂ and N₂ at 1000 K and 1 bar (−0.71 eV for H and −1.03 eV for N), so, of the growths that its competing phases allow, the one that needs the least of those gases is taken, whether or not it is the best. These energies put the crystal 179 meV per atom above its competing phases of other formulas, so it is taken as level with them, which narrows the chemical potentials' range or fixes them.", "At a charge of +1 the defect can capture an electron from the conduction-band bottom, which frees 2.20 eV. Its luminescence isn't settled, since its levels aren't, so these numbers are only for information. The atoms then move, by 13.0 amu^½ Å in mass-weighted distance, and give 0.49 eV to phonons, so the emission peaks at 1.71 eV. Of that relaxation, 0.13 eV is the correction for the cell's size, mostly for the ions' polarisation beyond it. The motion and its forces are only those within the cell. By the forces that set off that motion, the phonons' mean energy is 96 meV, and so the Huang–Rhys factor is 5.1. That makes the band 0.51 eV wide at half its height in the cold, and 0.52 eV at 300 K. The two states' parabolas cross 1.5 eV up, which is the classical barrier to capture without light. Any error in HSE06's gap passes into these energies.", "At a charge of −1 and −3 at least one starting structure didn't settle, or rearranged the whole cell, and is left out.", "These further numbers aren't settled. States at a charge of −1 and −3 aren't counted, since the whole cell rearranged. If they are counted, then by r²SCAN+rVV10's own states, at +1, 0, −1, −2 and −3, (0/−1) lies 1.61 eV below the conduction-band bottom, and the uncounted state at a charge of −3 misses being stable by 1.00 eV.", "The remaining notes are on the crystal's structure and ground state.", "Its volume ends 7% smaller than in the measured structure from which it began.", "Learned potentials relaxed some other structures of this formula and put them higher, and DFT didn't calculate them, so one may still be lower."], "on_the_method": {"known_error": "Twenty donors' levels were 0.15 eV from measured ones on average, but the seven deeper than 0.1 eV were 0.4 off and the worst 1.4; formation energies were 0.5 eV off for Schottky and Frenkel pairs, nearly all in halides, and a like calculation of neutral oxygen vacancies was 0.8 eV off."}}, "run_times": {"this_property": ["Our DFT code, r²SCAN single point (56 atoms, 24 k-points): 21 s on 4 vCPUs (AMD EPYC).", "Our DFT code, r²SCAN single point (56 atoms, 81 k-points): 20 s on 16 vCPUs (AMD EPYC).", "Our DFT code, r²SCAN single point with band energies, 2 runs (56 atoms, 24 k-points): 15 s (bands at 9 k-points) and 26 s (bands at 22 k-points) on 16 vCPUs (AMD EPYC).", "Our DFT code, HSE06 single point (56 atoms, 24 k-points): 3.0 min on 16 vCPUs (AMD EPYC).", "Our DFT code, r²SCAN single point with band energies (56 atoms, 40 k-points, bands at 4 k-points): 13 s on 16 vCPUs (AMD EPYC).", "Our DFT code, r²SCAN DFPT Γ-point phonons, permittivity and Born charges with their ground state (56 atoms, 24 k-points, further k-points of its own for the field's response): 2.2 min on 16 vCPUs (AMD EPYC).", "pydefect, finite-size charge corrections, 23 runs: 2 to 3 s each on 4 vCPUs, summing to 56 s.", "Its runs, timed or not, include those on the perfect crystal, and any on an element, but not those behind its hull of competing phases."]}}